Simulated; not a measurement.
{"formula": "YCu3Ti4O12", "space_group": "Im-3", "property": "relaxed structure and formation energy", "method": {"name": "r²SCAN+U (U = 3 eV on Cu and 1.4 eV on Ti)", "program": "dft", "known_error": "On oxides, oxysalts and halides of mono- and divalent Cu in our tests, each left out of the fit of its elements' energies, it missed measured formation enthalpies by 0.02 eV per atom on average. Its competing phases and elements may have used any of our builds. Put on one zero, their energies agreed within 0.13 meV per atom in nine of ten, but about one magnetic run in fifty ended in another state."}, "notes": ["A learned potential took the relaxation's first steps, and DFT finished it. No distortion of lower symmetry was looked for, except any that an order of spins or orbitals brings, so the crystal may be unstable against one.", "The hull is built from a list of measured and predicted phases of these elements, in the same method. Most of those were relaxed by a learned potential and then loosely by DFT, which in a few left the potential's cell as it was.", "The energies of the metals with a U, and of O₂, F₂ and Cl₂, each have a shift that is fitted to measured formation enthalpies.", "The states at the Fermi level are averaged over about 0.1 eV.", "The formation energy is relative to hcp Y (ferromagnetic in r²SCAN, unlike the real metal; the moments lower that metal by about 40 meV per Y atom), Cu's fitted energy, Ti's fitted energy and O₂'s fitted energy.", "Our list of phases has no other structure of this formula, so none was compared.", "The relaxed crystal is itself among the listed phases, one from the Materials Project.", "r²SCAN+U can choose the wrong magnetic order, or give one to a crystal that really has none."], "caution": "Some of these results are doubtful; see the notes after them.", "values": {"formation_energy_eV_per_atom": -2.668, "energy_above_hull_meV_per_atom": 35, "band_gap_eV": 0.0, "states_at_fermi_level_per_eV_per_atom": 0.29, "unenhanced_sommerfeld_coefficient_mJ_per_K2_per_mol_of_atoms": 0.67, "density_g_per_cm3": 5.39, "volume_Å3_per_atom": 10.21, "magnetic_order": "ferromagnetic", "kind_of_order_is_decided_in_this_method": false, "net_moment_μB_per_formula_unit": 2.0, "dimensions_of_bonding": 3, "is_polar": false, "nearest_neighbours_Å": {"Ti–O": 1.96, "Cu–O": 2.01, "Y–O": 2.56}, "neighbours": {"Y": "12 O at 2.56 Å [YO₁₂ icosahedron]", "Cu": "8 O (4 at 2.01 and 4 at 2.83 Å) [CuO₄ square, angles 82 to 98°; 4 more O at 3.25 Å]", "Ti": "6 O at 1.96 Å [TiO₆ octahedron]", "O": "2 Ti at 1.96 Å, 2 Cu at 2.01 and 2.83 Å and 1 Y at 2.56 Å"}, "shortest_distances_of_other_pairs_Å": {"Y–Ti": 3.21, "Cu–Ti": 3.21, "Y–Cu": 3.71, "Cu–Cu": 3.71, "Ti–Ti": 3.71}, "lowest_mixture_of_other_formulas": [{"formula": "TiO2", "space_group": "I4_1/amd", "share_of_atoms": 0.45, "formation_energy_eV_per_atom": -3.301, "structure_is_from": "the Materials Project"}, {"formula": "Y2Ti2O7", "space_group": "Fd-3m", "share_of_atoms": 0.275, "formation_energy_eV_per_atom": -3.677, "structure_is_from": "the Materials Project"}, {"formula": "CuO", "space_group": "C2/c", "share_of_atoms": 0.2, "formation_energy_eV_per_atom": -0.813, "structure_is_from": "the Materials Project"}, {"formula": "Cu2O", "space_group": "Pn-3m", "share_of_atoms": 0.075, "formation_energy_eV_per_atom": -0.575, "structure_is_from": "the Materials Project"}], "energy_above_that_mixture_meV_per_atom": 35}, "structure": {"cell": {"a": 7.418}, "sites": [["Y", "2a", 0, 0, 0], ["Cu", "6b", 0, 0.5, 0.5], ["Ti", "8c", 0.25, 0.25, 0.25], ["O", "24g", 0, 0.1773, 0.2955]], "relaxed_in": "r²SCAN+U (U = 3 eV on Cu and 1.4 eV on Ti)", "before_relaxation": {"source": "a calculated one from the Materials Project", "space_group": "Im-3", "cell": {"a": 7.47}, "sites": [["Y", "2a", 0, 0, 0], ["Cu", "6b", 0, 0.5, 0.5], ["Ti", "8c", 0.25, 0.25, 0.25], ["O", "24g", 0, 0.1762, 0.2956]]}}, "notes_on_the_results": {"notes": ["Through its 12 O, Y shares faces with 8 Ti, edges with 6 Cu, and corners with 12 Cu. Through its 8 O, Cu shares edges with 2 Y, 4 Cu and 8 Ti, and corners with 4 Y. Through its 6 O, Ti shares faces with 2 Y, edges with 6 Cu, and corners with 6 Ti (Ti–O–Ti 142°).", "The TiO₂ in the mixture lies 8 meV per atom below its usual form, which is in space group P4_2/mnm (COD 9001681).", "The magnetic order is undecided, since the lowest states are too close to rank with confidence.", "Occupations of the d shells' natural orbitals, out of 1 for each spin, with U = 3 eV on Cu and 1.4 eV on Ti: Cu, majority 1.00 × 3, 0.98 × 2 and minority 1.00 × 3, 0.98, 0.52; Ti, majority 0.29 × 2, 0.18, 0.17 × 2 and minority 0.29 × 2, 0.18, 0.16 × 2.", "The electrons with a U may settle in several states, and this is the lowest that a search found in this cell.", "Its Fermi level lies about 0.3 eV above a gap of about 1.2 eV, with 1 electron between them for every 20 atoms.", "The crystal comes out as a metal with its U, which suits insulators: a U favours moments, and an order of charges or orbitals that would open a gap can be missed."]}, "run_times": {"relaxation_and_ground_state": ["r²SCAN+U single point, 12 runs (20 atoms): from 5 s (3×3×3 k-mesh, spin-polarised, light settings) to 69 s (8×8×8 k-mesh, spin-polarised) on 4 vCPUs, summing to 3.9 min.", "r²SCAN+U single point, 6 runs (spin-polarised, light settings): from 12 s (20 atoms, 256 k-points) to 2.2 min (80 atoms, 64 k-points) on 16 vCPUs, summing to 7.2 min.", "r²SCAN+U search for the lowest filling of the orbitals, 2 runs (20 atoms, 3×3×3 k-mesh, spin-polarised, light settings): 12 to 98 s each on 4 vCPUs (Intel Xeon).", "r²SCAN+U relaxation (20 atoms, 6×6×6 k-mesh, spin-polarised, 5 steps): 4 s on one H100 GPU.", "r²SCAN+U single point with band energies, 2 runs (20 atoms, 8×8×8 k-mesh, spin-polarised): 55 s (bands at 2 k-points) and 58 s (bands at 64 k-points) on 4 vCPUs (Intel Xeon).", "Together these used 2.4 vCPU-hours and 4 s of an H100."]}}